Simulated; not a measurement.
{"formula": "CaPdGeO5", "space_group": "C2/c", "property": "phonon spectrum", "method": {"name": "harmonic phonons by finite displacements in r²SCAN", "program": "Our DFT code for the forces and phonopy 4.13 for the interpolation, with our own scripts for the force constants and sums", "known_error": "In our tests of r²SCAN, 11 of 136 crystals with a measured structure had an imaginary mode, and in 7 crystals whose lowest mode was at 20i to 73i cm⁻¹, VASP's lay within 9 cm⁻¹ of it."}, "notes": ["The LO–TO splitting is from Born charges and ε∞ found by perturbation theory in our DFT code with r²SCAN.", "The optical frequencies at Γ are without the shift of the longitudinal modes.", "The zone's boundary is listed only where a wave doubles the cell.", "A negative frequency is an imaginary one.", "Wavevectors q are in the reciprocal axes of the conventional cell. After ≡ comes the shortest equivalent one."], "caution": "Some of these results are doubtful; see the notes after them.", "values": {"has_imaginary_modes": true, "most_imaginary_frequency_cm-1": -17, "most_imaginary_at": "q = (0, 1/4, 0)", "highest_frequency_cm-1": 795, "optical_frequencies_at_gamma_cm-1": [61, 73, 79, 152, 157, 160, 177, 183, 190, 220, 233, 249, 250, 255, 265, 268, 279, 283, 286, 298, 304, 313, 352, 353, 376, 422, 429, 435, 461, 476, 492, 509, 529, 540, 637, 670, 676, 686, 713, 733, 738, 758, 776, 782, 786], "highest_longitudinal_frequency_at_gamma_cm-1": 789, "frequencies_at_zone_boundary_cm-1": {"q = (1, 0, 0) ≡ (0, 1, 0)": [28, 73, 96, 100, 118, 144, 154, 160, 169, 175, 193, 204, 209, 222, 240, 244, 250, 253, 262, 274, 278, 282, 294, 301, 311, 349, 373, 383, 417, 429, 441, 452, 474, 478, 513, 527, 546, 648, 670, 683, 686, 722, 737, 745, 770, 776, 781, 785], "q = (1/2, 1/2, 0)": [56, 82, 82, 114, 117, 128, 144, 162, 167, 173, 190, 198, 203, 215, 220, 242, 250, 264, 264, 265, 279, 294, 301, 316, 338, 345, 356, 369, 392, 415, 463, 472, 478, 492, 511, 537, 538, 644, 670, 679, 687, 716, 740, 742, 771, 779, 784, 791], "q = (1/2, 1/2, 1/2)": [66, 81, 100, 105, 127, 133, 159, 160, 176, 183, 190, 191, 208, 211, 221, 243, 243, 260, 266, 272, 280, 284, 297, 330, 331, 333, 358, 360, 396, 404, 456, 475, 483, 486, 518, 521, 575, 594, 689, 691, 695, 701, 748, 752, 762, 780, 786, 787], "q = (0, 0, 1/2)": [77, 77, 82, 82, 104, 104, 135, 135, 170, 170, 197, 197, 216, 216, 231, 231, 257, 257, 273, 273, 290, 290, 308, 308, 347, 347, 355, 355, 424, 424, 453, 453, 485, 485, 520, 520, 579, 579, 687, 687, 700, 700, 749, 749, 775, 775, 784, 784], "q = (1, 0, 1/2) ≡ (0, 1, 1/2)": [77, 77, 129, 129, 144, 144, 161, 161, 174, 174, 180, 180, 193, 193, 249, 249, 250, 250, 267, 267, 275, 275, 302, 302, 335, 335, 370, 370, 431, 431, 445, 445, 473, 473, 513, 513, 588, 588, 693, 693, 698, 698, 750, 750, 770, 770, 781, 781]}, "dispersion_cm-1": {"(ζ, 0, 0)": {"ζ = 0": [0, 0, 0, 61, 73, 80, 152, 157, 160, 177, 190, 192, 220, 234, 249, 250, 257, 265, 268, 279, 285, 291, 298, 304, 313, 353, 376, 380, 422, 429, 435, 461, 476, 492, 509, 540, 542, 637, 675, 687, 713, 725, 733, 758, 764, 776, 782, 786], "ζ = 1/2*": [58, 65, 82, 94, 131, 142, 146, 148, 173, 174, 180, 205, 210, 218, 228, 234, 240, 264, 266, 268, 275, 305, 307, 315, 319, 346, 361, 366, 402, 406, 465, 469, 483, 488, 515, 518, 555, 643, 675, 677, 688, 724, 731, 741, 770, 777, 782, 795], "ζ = 1": [28, 73, 96, 100, 118, 144, 154, 160, 169, 175, 193, 204, 209, 222, 240, 244, 250, 253, 262, 274, 278, 282, 294, 301, 311, 349, 373, 383, 417, 429, 441, 452, 474, 478, 513, 527, 546, 648, 670, 683, 686, 722, 737, 745, 770, 776, 781, 785]}, "(0, ζ, 0)": {"ζ = 0": [0, 0, 0, 61, 73, 79, 152, 157, 160, 177, 183, 190, 220, 233, 250, 252, 255, 265, 279, 279, 283, 286, 304, 306, 326, 352, 353, 377, 422, 429, 435, 461, 476, 492, 527, 529, 540, 645, 670, 676, 687, 733, 738, 758, 770, 782, 786, 789], "ζ = 1/6*": [-8, 27, 46, 58, 65, 92, 151, 155, 163, 179, 180, 193, 219, 234, 238, 254, 259, 259, 272, 283, 284, 290, 300, 312, 327, 349, 357, 375, 422, 427, 438, 460, 478, 490, 525, 530, 540, 645, 671, 676, 686, 725, 746, 754, 769, 783, 785, 791], "ζ = 1/2*": [15, 33, 70, 87, 111, 131, 149, 155, 165, 170, 193, 193, 211, 219, 237, 248, 251, 252, 260, 272, 281, 298, 306, 316, 331, 339, 367, 372, 424, 425, 446, 450, 481, 484, 515, 531, 541, 647, 674, 679, 687, 712, 736, 758, 768, 779, 786, 792], "ζ = 1": [28, 73, 96, 100, 118, 144, 154, 160, 169, 175, 193, 204, 209, 222, 240, 244, 250, 253, 262, 274, 278, 282, 294, 301, 311, 349, 373, 383, 417, 429, 441, 452, 474, 478, 513, 527, 546, 648, 670, 683, 686, 722, 737, 745, 770, 776, 781, 785]}, "(0, 0, ζ)": {"ζ = 0": [0, 0, 0, 61, 73, 102, 152, 157, 162, 177, 183, 190, 220, 234, 249, 250, 255, 265, 268, 279, 284, 290, 298, 304, 313, 353, 368, 376, 422, 435, 438, 461, 476, 492, 509, 530, 540, 637, 670, 687, 709, 713, 733, 758, 772, 776, 782, 786], "ζ = 1/4*": [34, 48, 74, 78, 97, 103, 122, 146, 174, 176, 191, 195, 216, 222, 233, 250, 253, 265, 269, 277, 289, 292, 296, 313, 320, 352, 364, 368, 421, 431, 444, 459, 479, 489, 513, 526, 550, 618, 676, 689, 703, 707, 741, 755, 773, 776, 782, 786], "ζ = 1/2": [77, 77, 82, 82, 104, 104, 135, 135, 170, 170, 197, 197, 216, 216, 231, 231, 257, 257, 273, 273, 290, 290, 308, 308, 347, 347, 355, 355, 424, 424, 453, 453, 485, 485, 520, 520, 579, 579, 687, 687, 700, 700, 749, 749, 775, 775, 784, 784]}}, "density_of_states": {"bin_width_cm-1": 40, "percent_of_modes": [0, 4, 6, 6, 9, 8, 10, 8, 6, 3, 4, 5, 5, 3, 1, 1, 2, 7, 5, 8], "percent_imaginary": "<0.1"}, "mean_frequency_cm-1": null, "zero_point_energy_meV_per_atom": null, "vibrational_entropy_J_per_K_mol_atoms": null, "isochoric_heat_capacity_J_per_K_mol_atoms": null}, "structure": {"cell": {"a": 6.626, "b": 8.957, "c": 7.149, "beta": 114.72}, "sites": [["Ca", "4e", 0, 0.3366, 0.25], ["Pd", "4a", 0, 0, 0], ["Ge", "4e", 0, 0.6893, 0.25], ["O", "4e", 0, 0.0889, 0.25], ["O", "8f", 0.1143, 0.2048, 0.6117], ["O", "8f", 0.1849, 0.4368, 0.9321]], "relaxed_in": "r²SCAN", "starting_structure": "a calculated one from the Alexandria database"}, "ground_state": {"method": "r²SCAN", "program": "our DFT code", "energy_above_hull_meV_per_atom": 36, "magnetic_order": "none"}, "notes_on_the_results": {"notes": ["The force constants are from frozen waves at 6 distinct wavevectors, on a superlattice that is at least 11 Å across. One more wave was calculated, where the interpolation was imaginary.", "There are imaginary modes at 1 of the 7 wavevectors that were calculated. The lowest calculated mode is 17i cm⁻¹ at q = (0, 1/4, 0). It has 29% of its kinetic energy on Ca, 26% on Pd, 25% on O and 21% on Ge, and moves the atoms mostly along c. Ca moves furthest. So the crystal would probably distort at 0 K, unless zero-point motion prevents it. Heat can make such a structure stable, which harmonic phonons can't show.", "The sums over the modes don't count as values, since they need every mode to be real. With every imaginary mode taken as a real one of the same size, the sums over the zone give a mean frequency of 384 cm⁻¹, a zero-point energy of 71.4 meV per atom, and at 298 K an entropy of 18.6 and a heat capacity of 18.4 J/(K·mol of atoms). The lowest gap in the spectrum runs from 384 to 392 cm⁻¹.", "The dispersion's lines are in the reciprocal axes of the conventional cell, and run from Γ up to the wave that doubles the primitive cell. A point with * is interpolated, which is least sure for the lowest branches, and can make a real mode imaginary. At ζ = 0 the longitudinal modes have their shift for that direction. Here the interpolation may well make the lowest modes too soft.", "The remaining notes are on the crystal's structure and ground state.", "In r²SCAN, a gap as narrow as this crystal's is often half the real one, or less."]}, "run_times": {"this_property": ["Our DFT code, r²SCAN single point, 138 runs: from 14 s (16 atoms, 336 k-points) to 4.6 min (128 atoms, 42 k-points) on 16 vCPUs (AMD EPYC), summing to 2.4 h.", "Our DFT code, r²SCAN DFPT permittivity and Born charges with their ground state (16 atoms, 245 k-points, further k-points of its own for the field's response): 2.1 min on 16 vCPUs (AMD EPYC).", "phonopy, phonon spectrum and thermal properties from given force constants (16 atoms): 15 s on 4 vCPUs (Intel Xeon).", "phonopy, phonon density of states from given force constants (16 atoms): 6 s on 4 vCPUs (Intel Xeon).", "phonopy, phonon dispersion from given force constants (16 atoms): 1 s on 4 vCPUs (Intel Xeon).", "Together these used 40 vCPU-hours."]}}